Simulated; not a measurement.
{"material": "amorphous SiO₂/largely crystalline HfO₂ with an oxide layer of B, at 10.9×10¹⁴ cations/cm²", "family": "thinner and thicker dipole layers between amorphous silica and largely crystalline hafnia", "design": {"dopant": "B", "codopant": null, "share": 50, "cations": 12}, "added_cations_1e14_per_cm2": {"B": 10.88}, "method": "Learned potentials made this structure. NEP89 quenched the two films, and PET-MAD relaxed them, and then, with every mass set to 25 u, melted the middle of the stack at 5000 K, held it at 3200 K for 4.5 ps, cooled it to 1400 K in 9 ps and then to 100 K, and relaxed it. r²SCAN at 500 eV (PAW, Γ point, dipole correction) then relaxed it for up to 12 steps, towards 0.12 eV/Å. Atoms tagged 0 stayed where the potentials put them, and those tagged 2 moved as one body. The undoped stacks' and crystalline oxides' values were calculated beforehand in the DFT code, with the same PAW files. A threshold shift is the vacuum step of a blank, which is the same stack with a layer of HfO₂, less this stack's. The blank's layer has as many cations as this one. What HSE06 adds to the blank is taken from a blank with eight. No cell was tested for whether bonds still join the silica to the hafnia.", "check_against_measurements": "At this dose the method failed its check. With La, Al and Y, mean shifts from the blank were 0.37 V off, where predicting no shift gives 0.29, though the three came out in the measured order. From the stack with no layer, which wasn't the check's zero, they were 0.20 V off. The measured values were interpolated or scaled from other doses, and the other elements and quantities are unchecked at this one. No measured shift was compared for B.", "limits": "There is no silicon channel, gate metal or fixed charge, and the layer was put at the interface by hand. The potentials have no explicit long-range electrostatics. PET-MAD's energies favour large dipoles more than r²SCAN's do, so it probably exaggerates differences between layers. The slab's free faces can set its gap. The melt's height is fixed by an assumed volume for each oxide, which the added thickness mostly repeats.", "note": "This is one small glass. Its step scatters from glass to glass by 0.6 to 1.2 V, depending on the layer, so only the mean of many is a prediction. A state's shares are as the DFT code divides it among the atoms, and another division would give other shares.", "zero_of_the_shifts": "The blank only adds HfO₂ to HfO₂, which should shift nothing, yet its vacuum step lies 0.41 ± 0.05 V from that of the stack with no layer, for an unknown cause. So the zero of these shifts is unsure by about that much, and those from the blank were mostly more negative than the measured ones. This layer's mean shift is negative from the blank and positive from the stack with no layer, so the calculation doesn't show which way it moves a threshold.", "threshold_shift_of_all_cells_V": {"mean": -0.184, "standard_error": 0.105, "cells": 127, "mean_from_the_stack_with_no_layer": 0.22}, "r2SCAN": {"vacuum_step_hafnia_less_silica_eV": 0.284, "slab_gap_eV": 2.076, "highest_filled_state_shares": {"O": 0.95, "Si": 0.0, "Hf": 0.04, "B": 0.01}, "lowest_empty_state_shares": {"O": 0.44, "Si": 0.56, "Hf": 0.0, "B": 0.0}, "threshold_shift_V": -2.228, "largest_force_left_eV_per_angstrom": 0.1, "dopants": {"B": {"effective_coordination_number": 3.06, "oxygen_bond_angstrom": 1.379, "share_of_its_oxygens_on_Si": 0.19, "share_of_its_oxygens_on_Hf": 0.65}}, "Si_O_Si_bridges": 43, "oxygens_on_one_Si": 9, "O_O_bonds": 0}, "structure_from_the_learned_potentials": {"cell_angstrom": [10.5, 10.5, 30.0], "elements": "O O O O O Si Si O O O O O O O Si O O Si O O O Si Si Si Si O O Si O O O Si O Si O O O O O O O Si O O O Si O Si O O Si Si O O Si O Si O O Si Si O O O Si O Si O O Si O Si Hf Hf Hf Hf Hf O O O O Hf O O Hf O Hf Hf Hf O O O O Hf O Hf O O O O O O O O O O O O O O O Hf Hf O Hf O Hf O O O Hf O Hf O O O O Hf O Hf O Hf Hf Hf O O O O O O O O O Hf B B O B B O B B B B B O O O O O O O O O O O B O B O B O O O", "tags": "111011110011111000011110100010110000011011011000010000010010110001100001212121212122212122111222111222212211211212212212111122111111212212212211111111111111111111111111111111", "positions_angstrom": [[2.954, 8.538, 13.208], [2.552, 7.629, 10.732], [2.202, 4.544, 10.218], [6.349, 4.383, 5.978], [7.106, 9.021, 9.464], [3.383, 7.407, 12.158], [2.839, 3.176, 10.756], [4.956, 7.406, 11.714], [3.03, 7.819, 6.33], [0.044, 4.913, 8.708], [7.54, 10.148, 12.008], [8.027, 3.287, 12.41], [10.038, 10.224, 14.14], [6.515, 5.356, 12.24], [2.529, 0.724, 11.816], [4.617, 9.996, 6.498], [5.6, 1.878, 5.984], [1.66, 4.864, 8.764], [2.139, 3.711, 7.732], [3.004, 5.977, 12.794], [7.659, 7.578, 11.561], [7.619, 4.633, 13.234], [2.509, 8.86, 9.713], [7.954, 4.515, 6.242], [6.331, 6.652, 11.304], [3.749, 8.804, 8.679], [10.024, 2.492, 7.664], [2.183, 3.877, 6.111], [5.866, 2.365, 10.646], [4.959, 3.397, 8.057], [9.112, 9.186, 16.048], [9.412, 2.96, 11.675], [3.728, 3.622, 5.681], [8.817, 10.15, 6.378], [9.662, 0.844, 5.646], [1.021, 2.878, 5.516], [1.15, 9.013, 8.677], [5.551, 2.367, 13.548], [6.359, 6.535, 9.633], [2.187, 6.271, 8.169], [10.474, 4.128, 12.103], [5.001, 2.304, 12.082], [5.723, 0.973, 8.457], [9.508, 9.276, 10.524], [2.229, 10.171, 10.614], [6.803, 7.678, 8.529], [1.872, 5.429, 5.703], [10.202, 9.527, 9.16], [5.679, 7.827, 7.36], [4.11, 0.896, 11.981], [5.149, 3.364, 6.43], [10.038, 2.383, 6.036], [9.385, 9.998, 7.879], [8.171, 4.303, 7.857], [5.798, 0.552, 6.874], [3.501, 2.211, 9.607], [9.48, 3.697, 8.606], [8.848, 3.365, 5.496], [9.927, 1.465, 12.114], [4.233, 8.568, 7.165], [7.855, 9.033, 10.93], [9.225, 3.017, 10.046], [7.244, 10.468, 6.495], [8.555, 5.945, 5.725], [9.135, 7.288, 6.445], [3.95, 3.543, 11.848], [5.078, 2.252, 9.222], [8.223, 7.359, 7.804], [0.26, 7.228, 6.622], [1.817, 6.752, 6.658], [8.934, 8.699, 5.643], [0.202, 1.045, 13.485], [0.942, 1.336, 24.068], [8.072, 6.707, 18.912], [3.536, 3.086, 22.983], [7.989, 10.016, 19.13], [8.785, 6.586, 22.96], [3.517, 3.059, 20.694], [2.42, 4.834, 22.688], [2.91, 7.636, 15.978], [7.665, 4.837, 22.675], [4.878, 4.876, 20.309], [4.907, 3.09, 24.456], [7.349, 10.08, 24.493], [6.201, 1.334, 24.079], [3.818, 8.637, 19.167], [3.537, 6.588, 22.98], [10.322, 1.582, 20.436], [8.783, 10.086, 22.959], [2.094, 3.083, 24.504], [4.868, 1.819, 16.557], [9.364, 8.351, 18.884], [7.039, 1.338, 19.043], [6.202, 4.836, 24.076], [10.151, 3.085, 24.435], [0.946, 4.833, 24.07], [9.824, 0.662, 18.617], [1.872, 4.206, 19.108], [8.959, 5.584, 13.247], [4.946, 1.342, 22.498], [4.947, 8.336, 22.496], [7.35, 6.586, 24.491], [2.092, 6.586, 24.497], [6.816, 8.399, 18.851], [7.666, 8.335, 22.672], [10.194, 1.339, 22.478], [9.085, 3.051, 20.762], [1.722, 1.754, 19.361], [10.194, 8.34, 22.48], [6.362, 6.224, 20.004], [4.607, 10.157, 14.694], [6.203, 8.333, 24.075], [10.494, 4.914, 20.313], [7.35, 3.087, 24.493], [0.946, 8.337, 24.068], [3.981, 6.583, 20.927], [3.535, 10.089, 22.979], [4.906, 10.089, 24.451], [3.594, 10.202, 20.876], [2.091, 10.086, 24.5], [1.195, 0.587, 17.756], [9.093, 6.604, 20.853], [5.232, 1.186, 20.351], [9.156, 10.167, 20.842], [10.152, 6.587, 24.434], [4.906, 6.587, 24.456], [1.117, 6.569, 20.328], [5.349, 8.116, 20.314], [1.794, 2.126, 11.384], [0.121, 8.195, 20.418], [6.106, 3.153, 20.003], [8.201, 4.542, 16.552], [8.783, 3.087, 22.96], [5.895, 1.034, 15.058], [2.418, 1.338, 22.685], [10.194, 4.834, 22.482], [7.023, 10.218, 16.372], [2.421, 8.34, 22.687], [4.944, 4.84, 22.497], [0.917, 9.768, 16.015], [10.15, 10.092, 24.433], [7.665, 1.335, 22.682], [7.747, 6.346, 17.011], [2.882, 9.362, 15.057], [2.734, 4.963, 18.301], [6.877, 2.706, 18.915], [7.252, 4.39, 14.778], [2.164, 3.033, 20.033], [10.226, 5.189, 12.956], [4.294, 1.026, 18.687], [7.828, 9.498, 15.574], [7.629, 10.241, 13.415], [0.197, 2.829, 15.706], [4.114, 1.034, 17.343], [2.986, 9.448, 19.855], [0.242, 2.352, 14.401], [4.062, 4.88, 18.534], [6.314, 10.01, 20.606], [3.072, 0.222, 16.866], [0.854, 2.119, 16.657], [2.214, 5.791, 17.363], [7.647, 0.945, 13.987], [1.085, 3.194, 20.976], [2.441, 5.495, 15.057], [7.537, 9.13, 14.242], [1.602, 9.513, 19.622], [2.076, 5.773, 13.774], [7.234, 3.416, 17.854], [10.187, 9.689, 15.404], [0.746, 5.899, 13.493], [2.554, 6.329, 16.148], [9.979, 3.93, 15.967], [9.348, 5.088, 18.697], [1.74, 0.438, 13.223]]}, "structure_after_r2SCAN": {"cell_angstrom": [10.5, 10.5, 30.0], "elements": "O O O O O Si Si O O O O O O O Si O O Si O O O Si Si Si Si O O Si O O O Si O Si O O O O O O O Si O O O Si O Si O O Si Si O O Si O Si O O Si Si O O O Si O Si O O Si O Si Hf Hf Hf Hf Hf O O O O Hf O O Hf O Hf Hf Hf O O O O Hf O Hf O O O O O O O O O O O O O O O Hf Hf O Hf O Hf O O O Hf O Hf O O O O Hf O Hf O Hf Hf Hf O O O O O O O O O Hf B B O B B O B B B B B O O O O O O O O O O O B O B O B O O O", "tags": "111011110011111000011110100010110000011011011000010000010010110001100001212121212122212122111222111222212211211212212212111122111111212212212211111111111111111111111111111111", "positions_angstrom": [[3.001, 8.684, 13.002], [2.53, 7.596, 10.666], [2.21, 4.538, 10.212], [6.349, 4.383, 5.978], [7.066, 9.023, 9.454], [3.408, 7.454, 12.076], [2.836, 3.167, 10.755], [4.966, 7.424, 11.604], [3.03, 7.819, 6.33], [0.044, 4.913, 8.708], [7.502, 10.153, 11.971], [8.014, 3.24, 12.346], [9.95, 9.986, 13.808], [6.49, 5.299, 12.092], [2.513, 0.703, 11.792], [4.617, 9.996, 6.498], [5.6, 1.878, 5.984], [1.66, 4.864, 8.764], [2.139, 3.711, 7.732], [3.062, 6.056, 12.778], [7.638, 7.565, 11.529], [7.598, 4.619, 13.111], [2.499, 8.856, 9.696], [7.954, 4.515, 6.242], [6.323, 6.635, 11.235], [3.749, 8.804, 8.679], [10.024, 2.492, 7.664], [2.183, 3.877, 6.111], [5.859, 2.358, 10.63], [4.959, 3.397, 8.057], [9.091, 9.015, 15.802], [9.395, 2.896, 11.627], [3.728, 3.622, 5.681], [8.817, 10.15, 6.378], [9.662, 0.844, 5.646], [1.021, 2.878, 5.516], [1.15, 9.013, 8.677], [5.6, 2.305, 13.496], [6.371, 6.502, 9.576], [2.187, 6.271, 8.169], [10.478, 4.037, 12.061], [5.0, 2.28, 12.059], [5.723, 0.973, 8.457], [9.469, 9.221, 10.491], [2.221, 10.178, 10.574], [6.803, 7.678, 8.529], [1.872, 5.429, 5.703], [10.202, 9.527, 9.16], [5.679, 7.827, 7.36], [4.091, 0.887, 11.963], [5.149, 3.364, 6.43], [10.038, 2.383, 6.036], [9.385, 9.998, 7.879], [8.171, 4.303, 7.857], [5.798, 0.552, 6.874], [3.496, 2.214, 9.592], [9.48, 3.697, 8.606], [8.848, 3.365, 5.496], [9.906, 1.368, 11.927], [4.233, 8.568, 7.165], [7.827, 9.024, 10.914], [9.186, 3.005, 10.009], [7.244, 10.468, 6.495], [8.555, 5.945, 5.725], [9.135, 7.288, 6.445], [3.947, 3.521, 11.85], [5.07, 2.248, 9.215], [8.223, 7.359, 7.804], [0.26, 7.228, 6.622], [1.817, 6.752, 6.658], [8.934, 8.699, 5.643], [0.079, 0.912, 13.339], [0.609, 1.474, 23.686], [7.735, 6.847, 18.571], [3.203, 3.224, 22.601], [7.665, 10.122, 18.672], [8.452, 6.724, 22.578], [3.176, 3.224, 20.361], [2.087, 4.973, 22.306], [2.702, 7.771, 15.721], [7.332, 4.975, 22.293], [4.544, 5.002, 19.943], [4.574, 3.228, 24.075], [7.016, 10.219, 24.111], [5.868, 1.473, 23.697], [3.523, 8.778, 18.732], [3.204, 6.726, 22.598], [9.964, 1.72, 20.065], [8.45, 10.224, 22.577], [1.76, 3.222, 24.122], [4.831, 1.889, 16.353], [9.032, 8.474, 18.516], [6.757, 1.471, 18.739], [5.869, 4.974, 23.695], [9.818, 3.224, 24.053], [0.613, 4.972, 23.688], [9.574, 0.775, 18.202], [1.52, 4.338, 18.797], [8.937, 5.574, 13.054], [4.613, 1.48, 22.116], [4.614, 8.474, 22.114], [7.017, 6.724, 24.109], [1.759, 6.725, 24.115], [6.479, 8.492, 18.487], [7.333, 8.474, 22.29], [9.86, 1.478, 22.096], [8.733, 3.19, 20.368], [1.41, 1.876, 19.096], [9.861, 8.478, 22.098], [6.028, 6.34, 19.644], [4.64, 10.159, 14.653], [5.87, 8.472, 23.693], [10.207, 5.065, 19.974], [7.017, 3.225, 24.111], [0.612, 8.475, 23.686], [3.642, 6.721, 20.528], [3.202, 10.227, 22.598], [4.573, 10.227, 24.07], [3.31, 10.275, 20.499], [1.758, 10.225, 24.119], [0.976, 0.709, 17.494], [8.771, 6.738, 20.465], [4.976, 1.314, 20.024], [8.871, 10.315, 20.441], [9.819, 6.725, 24.052], [4.573, 6.726, 24.074], [0.794, 6.734, 19.995], [5.012, 8.244, 19.942], [1.792, 2.109, 11.358], [-0.214, 8.358, 20.048], [5.805, 3.309, 19.642], [8.157, 4.675, 16.39], [8.45, 3.225, 22.578], [5.94, 1.011, 15.01], [2.085, 1.477, 22.303], [9.861, 4.973, 22.1], [7.136, 10.188, 16.411], [2.088, 8.478, 22.305], [4.611, 4.979, 22.115], [0.793, 9.866, 15.745], [9.817, 10.23, 24.052], [7.332, 1.474, 22.3], [7.517, 6.475, 16.659], [2.815, 9.51, 14.863], [2.381, 5.116, 18.021], [6.627, 2.843, 18.608], [7.178, 4.426, 14.624], [1.823, 3.165, 19.735], [10.209, 5.176, 12.802], [3.937, 1.225, 18.408], [7.801, 9.412, 15.505], [7.611, 10.253, 13.375], [0.05, 2.887, 15.476], [3.911, 1.2, 17.06], [2.698, 9.556, 19.463], [-0.026, 2.18, 14.274], [3.714, 4.954, 18.17], [6.01, 10.118, 20.213], [2.881, 0.44, 16.505], [0.779, 2.318, 16.455], [1.87, 6.072, 17.201], [7.75, 0.942, 13.964], [0.739, 3.332, 20.671], [2.267, 5.561, 14.96], [7.33, 9.17, 14.205], [1.316, 9.638, 19.238], [2.032, 5.83, 13.649], [7.076, 3.513, 17.554], [10.113, 9.576, 15.129], [0.74, 5.948, 13.215], [2.315, 6.488, 15.976], [9.878, 4.037, 15.595], [9.097, 5.222, 18.308], [1.695, 0.431, 13.191]]}, "run_times": ["melt and quench of 2 cells with the learned potential PET-MAD, 64 runs (174 atoms): 2,327 to 4,877 s each on 4 vCPUs (AMD EPYC, Intel Xeon).", "r²SCAN relaxation, 128 runs (174 atoms): 106 to 581 s each on 16 vCPUs (AMD EPYC, Intel Xeon).", "HSE06 single point, 4 runs (174 atoms): 406 to 969 s each on 16 vCPUs (AMD EPYC, Intel Xeon)."]}